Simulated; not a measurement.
{"title": "SiH₃Cl(g) → SiH₃* + Cl*, at the two atoms of one dimer (bare Ge and bare Ge) on otherwise H-covered Ge(001)-2×1", "sort": "dissociative adsorption", "process": "epitaxy on Ge from the vapour, or its doping, pretreatment or contamination", "equation": "SiH₃Cl(g) → SiH₃* + Cl*", "surface": "H-covered Ge(001)-2×1: rows of dimers, eight to a cell. Each dangling bond bears H, except at the reacting site. The site is the two atoms of one dimer (Ge and Ge), which are bare. What it costs to uncover a site isn't counted. In the equation, * marks a group on the surface.", "molecules": ["chlorosilane"], "series": [{"series": "dissociative adsorption, as the reaction changes (crystal: Ge; face: (001)-2×1; cover of the other sites: H; at the two atoms of one dimer (bare Ge and bare Ge))", "what_changes": "the reaction", "here": "SiH₃Cl(g) → SiH₃* + Cl*"}, {"series": "dissociative adsorption, as the crystal changes (reaction: SiH₃Cl(g) → SiH₃* + Cl*; face: (001)-2×1; cover of the other sites: H; site: the two atoms of one dimer)", "what_changes": "the crystal", "here": "Ge, at the two atoms of one dimer (bare Ge and bare Ge)"}, {"series": "dissociative adsorption, as the face changes (reaction: SiH₃Cl(g) → SiH₃* + Cl*; crystal: Ge; cover of the other sites: H)", "what_changes": "the face", "here": "(001)-2×1, at the two atoms of one dimer (bare Ge and bare Ge)"}, {"series": "dissociative adsorption, as the cover of the other sites changes (reaction: SiH₃Cl(g) → SiH₃* + Cl*; crystal: Ge; face: (001)-2×1; at the two atoms of one dimer (bare Ge and bare Ge))", "what_changes": "the cover of the other sites", "here": "H"}, {"series": "dissociative adsorption, as the site's atoms change (reaction: SiH₃Cl(g) → SiH₃* + Cl*; crystal: Ge; face: (001)-2×1; cover of the other sites: H; site: the two atoms of one dimer)", "what_changes": "the site's atoms", "here": "at the two atoms of one dimer (bare Ge and bare Ge)"}], "method": {"slab": "The slab has 7 atomic layers, and was built at the bulk's r²SCAN+rVV10 lattice constants. Its lowest two layers are held, as is the underside's ending of H. The top's reconstruction and cover were chosen, and weren't tested against others. For this record DFT relaxed all but the 64 held atoms of the slab's 158 (Ge₁₁₂H₄₆), in a periodic cell of 16.00 by 16.00 Å at 90° (2.56 nm²) that is 27.5 Å high.", "dft": "Plane-wave PAW DFT in our DFT code, with a cutoff of 510 eV (around which the plane waves fade out), the single k-point (0.25, 0.25), Gaussian smearing of 0.02 eV and a dipole correction. Each gas is one molecule in a box, at the same cutoff. Structures were converged on r²SCAN+rVV10's own forces, to 0.03 eV/Å unless a doubt says otherwise, by our optimiser, in which a learned potential only chooses the next point. Each energy is then a single point with a search for lower electronic states, magnetic ones included. The values in HSE06-D3(BJ), rev-vdW-DF2 and RPBE are such single points on r²SCAN+rVV10's structures, and not those methods' own minima or saddles. RPBE has no dispersion term, so can put a state that dispersion binds, as it does a large adsorbed molecule, far too high.", "search": "Paths were searched with the potential PET-MAD (PET-MAD-S 1.6, learned from r²SCAN without spin), with D3(BJ) added. From 2 choices of reacting atoms it relaxed 110 poses with the bonds half made, tried to climb from 18 of them to saddles, and drove the bonds from 10 other starts, and found 10 paths, repeats included. 2 of the lowest paths were then tried in DFT. The record gives one that runs downhill from the gas if there is one, and otherwise the lowest, preferring those without side reactions. Each saddle has a negative curvature in DFT, and was followed down on both sides. A lower path, or another reaction altogether, may exist. Any barrier between the gas and the path's start wasn't searched for in DFT.", "clusters": "A value “on a cluster” is the slab's in HSE06-D3(BJ), plus the named method's less HSE06-D3(BJ)'s on H15ClGe9Si, which is cut from each structure around the reacting atoms, with H on its 12 cut bonds. A gas is its own cluster. Those runs are our DFT code's, all-electron and scalar-relativistic, with the functionals in x2c-TZVPPall with added diffuse functions, and with no counterpoise correction. Whatever the cluster leaves out, such as most of a molecule's binding by dispersion, stays the hybrid's. As a test of the cut, the change from r²SCAN+rVV10 to HSE06-D3(BJ) in the barrier differs by 0.01 eV between cluster and slab, or 2% of that value.", "zero_point_terms": "They are harmonic, from the vibrations of 11 atoms at and around the reacting bonds, with all the others held. Each is for r²SCAN+rVV10's own states, and needn't suit a method whose value is between others.", "warnings": "The optimiser's points go through the program's interface for dynamics, which can warn of a trajectory's energy whenever the search jumps to an unrelated structure. A real change of electronic state at a given structure shows against its single point, and is then listed as a doubt."}, "known_errors": ["This sort of step missed our check against measurements. Against 3 measured activation energies of hydrides' and HCl's sticking on Si(001) and Ge(001), with zero-point terms added and the lowest of our mechanisms for each, r²SCAN+rVV10 was off by 0.33 eV on average (98% of their mean size), and too low in each. On the same structures the error was 0.26 eV (77%) in HSE06-D3(BJ), 0.21 eV (62%) in rev-vdW-DF2, 0.19 eV (57%) in RPBE. An apparent activation energy of sticking is only a rough measure of the saddle's energy from the gas.", "In 94 random steps of this kind, a second search with two to four times the tries found a path more than 0.1 eV lower, or one with no barrier, in 6, where barriers averaged 1.0 eV. Six slower ones hadn't ended, and neither search can find a mechanism that wasn't among its routes.", "On our structures, mostly of non-metals, VASP's single points repeated 133 of r²SCAN+rVV10's barriers to 0.008 eV on average (1% of their mean size), and 159 reaction energies to 0.012 eV (1%). A finer k-mesh moved such values by under 0.01 eV on average (under 1%), and by 0.17 eV at most.", "Energies are electronic ones, extrapolated to no smearing, with no zero-point, thermal or entropy terms and no spin–orbit coupling. They hold for this slab and coverage, and the slab's size wasn't varied for this case."], "reacting_bonds": {"site_and_mechanism": "SiH₃ goes to a surface Ge atom and Cl to the other", "bonds_to_form": ["Si159–Ge12", "Cl160–Ge11"], "bonds_to_break": ["Si159–Cl160"]}, "outcome": "One saddle was found on the path.", "values": [{"quantity": "barrier", "definition": "The energy of the saddle less that of the path's start.", "eV": {"r²SCAN+rVV10": 0.36, "HSE06-D3(BJ)": 0.38, "rev-vdW-DF2": 0.46, "RPBE": 0.51, "ωB97M-V on a cluster": 0.52}, "agreement": "The slab's 3 methods with dispersion span 0.10 eV, or 28% of r²SCAN+rVV10's value.", "zero_point_term_to_add_eV": {"r²SCAN+rVV10": -0.02}}, {"quantity": "saddle's energy from the gas", "definition": "The energy of the saddle less that of the reactants apart. It's negative where the saddle lies below the gas's level.", "eV": {"r²SCAN+rVV10": -0.03, "HSE06-D3(BJ)": -0.1, "rev-vdW-DF2": 0.1, "RPBE": 0.56, "ωB97M-V on a cluster": 0.03}, "agreement": "The slab's 3 methods with dispersion disagree on the sign, and span 0.20 eV.", "zero_point_term_to_add_eV": {"r²SCAN+rVV10": 0.01}}, {"quantity": "reverse barrier", "definition": "The energy of the saddle less that of the path's end.", "eV": {"r²SCAN+rVV10": 1.59, "HSE06-D3(BJ)": 1.65, "rev-vdW-DF2": 1.4, "RPBE": 1.43, "ωB97M-V on a cluster": 1.71}, "agreement": "The slab's 3 methods with dispersion span 0.25 eV, or 16% of r²SCAN+rVV10's value.", "zero_point_term_to_add_eV": {"r²SCAN+rVV10": 0.0}}, {"quantity": "largest rise", "definition": "Each method's own largest rise from one state to a later one, between the reactants and the products, among the states that it calculated. In r²SCAN+rVV10 it's from the path's start to the saddle.", "eV": {"r²SCAN+rVV10": 0.36, "HSE06-D3(BJ)": 0.38, "rev-vdW-DF2": 0.46, "RPBE": 0.56, "ωB97M-V on a cluster": 0.52}, "agreement": "The slab's 3 methods with dispersion span 0.10 eV, or 28% of r²SCAN+rVV10's value.", "zero_point_term_to_add_eV": {"r²SCAN+rVV10": -0.02}}, {"quantity": "adsorption energy", "definition": "The energy of the path's start less that of the reactants apart. It's negative where the gas binds, before it reacts. Only places near the reacting sites were searched.", "eV": {"r²SCAN+rVV10": -0.39, "HSE06-D3(BJ)": -0.48, "rev-vdW-DF2": -0.36, "RPBE": 0.04, "ωB97M-V on a cluster": -0.5}, "agreement": "The slab's 3 methods with dispersion agree on the sign, and span 0.12 eV, or 31% of r²SCAN+rVV10's value. RPBE, without dispersion, has the opposite sign to r²SCAN+rVV10.", "zero_point_term_to_add_eV": {"r²SCAN+rVV10": 0.02}}, {"quantity": "reaction energy", "definition": "The energy of the path's end less that of the reactants apart. It's negative where the step releases energy. The product is the minimum in which this path ends, and may not be the lowest.", "eV": {"r²SCAN+rVV10": -1.62, "HSE06-D3(BJ)": -1.75, "rev-vdW-DF2": -1.3, "RPBE": -0.87, "ωB97M-V on a cluster": -1.68}, "agreement": "The slab's 3 methods with dispersion agree on the sign, and span 0.45 eV, or 28% of r²SCAN+rVV10's value. RPBE, without dispersion, has the same sign as r²SCAN+rVV10.", "zero_point_term_to_add_eV": {"r²SCAN+rVV10": 0.0}}], "rate_constants": {"about": "log₁₀ of rates in s⁻¹ over one saddle at one site, by harmonic transition-state theory. Each takes its method's energies, and r²SCAN+rVV10's quantum vibrations of the atoms that the zero-point terms cover, with those under 50 cm⁻¹ raised to that. The spread is that of the methods with dispersion. It isn't the whole error, since tunnelling, other paths, anharmonic motion and the other atoms' entropy are left out. None is given where a barrier is too low for the theory, or from a molecule that the method binds by under 3kT. They haven't been checked against measurements, and aren't rates of growth or etching.", "tables": [{"of": "From the gas over the saddle. It's for a free site and an ideal gas at 1 Torr, and holds while adsorbed molecules mostly desorb again. None is given where they would mostly fill the site.", "rates": [{"celsius": 300, "log10_per_second": {"r²SCAN+rVV10": 1.5, "HSE06-D3(BJ)": 2.2, "rev-vdW-DF2": 0.4, "RPBE": -3.6, "ωB97M-V on a cluster": 1.0}, "spread_in_decades": 1.8}, {"celsius": 400, "log10_per_second": {"r²SCAN+rVV10": 1.6, "HSE06-D3(BJ)": 2.2, "rev-vdW-DF2": 0.7, "RPBE": -2.8, "ωB97M-V on a cluster": 1.2}, "spread_in_decades": 1.5}, {"celsius": 500, "log10_per_second": {"r²SCAN+rVV10": 1.7, "HSE06-D3(BJ)": 2.2, "rev-vdW-DF2": 0.9, "RPBE": -2.1, "ωB97M-V on a cluster": 1.3}, "spread_in_decades": 1.3}]}, {"of": "From the path's start over the saddle. The molecule can desorb instead, so this doesn't rank gases by how readily they react.", "rates": [{"celsius": 300, "log10_per_second": {"r²SCAN+rVV10": 8.7, "HSE06-D3(BJ)": 8.6, "rev-vdW-DF2": 7.8, "RPBE": null, "ωB97M-V on a cluster": 7.3}, "spread_in_decades": 1.4}, {"celsius": 400, "log10_per_second": {"r²SCAN+rVV10": 9.2, "HSE06-D3(BJ)": 9.0, "rev-vdW-DF2": 8.4, "RPBE": null, "ωB97M-V on a cluster": 7.9}, "spread_in_decades": 1.3}, {"celsius": 500, "log10_per_second": {"r²SCAN+rVV10": 9.5, "HSE06-D3(BJ)": 9.4, "rev-vdW-DF2": 8.8, "RPBE": null, "ωB97M-V on a cluster": 8.4}, "spread_in_decades": 1.1}]}, {"of": "Backwards from the path's end over the saddle.", "rates": [{"celsius": 300, "log10_per_second": {"r²SCAN+rVV10": -1.9, "HSE06-D3(BJ)": -2.5, "rev-vdW-DF2": -0.2, "RPBE": -0.5, "ωB97M-V on a cluster": -3.0}, "spread_in_decades": 2.8}, {"celsius": 400, "log10_per_second": {"r²SCAN+rVV10": 0.1, "HSE06-D3(BJ)": -0.3, "rev-vdW-DF2": 1.6, "RPBE": 1.4, "ωB97M-V on a cluster": -0.7}, "spread_in_decades": 2.3}, {"celsius": 500, "log10_per_second": {"r²SCAN+rVV10": 1.7, "HSE06-D3(BJ)": 1.3, "rev-vdW-DF2": 2.9, "RPBE": 2.7, "ωB97M-V on a cluster": 0.9}, "spread_in_decades": 2.0}]}]}, "states": {"about": "All of these are r²SCAN+rVV10's, unless a key names another method. An atom's number is its place in the cell, and a bonded neighbour is any atom within about 1.3 times the sum of the covalent radii, which at a saddle can be a mere contact. Energies count from the surface before the step, with any arriving gas far away. An imaginary wavenumber is from DFT's curvature along a direction that the optimiser's model gave, so its size is a lower limit. Stiff vibrations are the harmonic ones above 1300 cm⁻¹, of the atoms around the reacting bonds alone. Bader's charges are left out where their basins were doubtful, and on a slab with covalent bonds between like atoms, where their signs can mislead. Löwdin's are on another scale, and are too positive by the electrons that their orbitals miss, as their mean shows. A slab's gap and edges are those of the whole thin slab at its k-points, surface states and underside included, so they aren't the material's own. Those points omit Γ, so they can overstate even the slab's gap, and serve only to compare states. Where a molecule has no bound empty level, its LUMO is a state of its box. The dipole is the whole cell's, and is positive where its positive end is on top.", "in_order": [{"state": "the surface before the step", "is": "a minimum", "bonded_neighbours_Å": {"Ge11": "Ge23 2.43, Ge27 2.44, Ge12 2.50", "Ge12": "Ge11 2.50, Ge28 2.52, Ge24 2.52"}, "loewdin_charges_e": {"Ge11": 0.21, "Ge12": -0.1, "mean of all atoms": 0.03}, "gap_eV": {"r²SCAN+rVV10": 1.12, "HSE06-D3(BJ)": 1.5}, "band_edges_from_the_vacuum_eV": {"r²SCAN+rVV10": {"highest_filled": -5.08, "lowest_empty": -3.97}, "HSE06-D3(BJ)": {"highest_filled": -5.24, "lowest_empty": -3.74}}, "dipole_e_Å": 0.15}, {"state": "the arriving gas", "is": "a molecule of SiH₃Cl", "lengths_Å": {"Si159–Cl160": 2.05}, "stiff_vibrations_per_cm": [2246, 2255, 2256], "bonded_neighbours_Å": {"Si159": "H162 1.48, H161 1.48, H163 1.48, Cl160 2.05", "Cl160": "Si159 2.05"}, "loewdin_charges_e": {"Si159": 0.8, "Cl160": -0.26, "mean of all atoms": 0.06}, "homo_lumo_gap_eV": {"r²SCAN+rVV10": 7.31, "HSE06-D3(BJ)": 7.88}}, {"state": "the path's start", "is": "a minimum", "energy_eV": -0.39, "lengths_Å": {"Si159–Ge12": 3.87, "Cl160–Ge11": 2.83, "Si159–Cl160": 2.09}, "stiff_vibrations_per_cm": [2250, 2271, 2284], "bonded_neighbours_Å": {"Ge11": "Ge23 2.45, Ge27 2.45, Ge12 2.54", "Ge12": "Ge28 2.52, Ge24 2.52, Ge11 2.54", "Si159": "H161 1.47, H162 1.47, H163 1.48, Cl160 2.09", "Cl160": "Si159 2.09"}, "loewdin_charges_e": {"Ge11": 0.21, "Ge12": -0.15, "Si159": 0.78, "Cl160": -0.17, "mean of all atoms": 0.03}, "gap_eV": {"r²SCAN+rVV10": 1.47, "HSE06-D3(BJ)": 1.85}, "dipole_e_Å": 0.55}, {"state": "the saddle", "is": "a saddle", "energy_eV": -0.03, "lengths_Å": {"Si159–Ge12": 2.82, "Cl160–Ge11": 2.44, "Si159–Cl160": 2.3}, "angles_deg": {"Cl160–Si159–Ge12": 81, "Si159–Cl160–Ge11": 104}, "imaginary_wavenumber_per_cm": 158, "stiff_vibrations_per_cm": [2143, 2196, 2230], "bonded_neighbours_Å": {"Ge11": "Cl160 2.44, Ge23 2.44, Ge27 2.44, Ge12 2.48", "Ge12": "Ge11 2.48, Ge28 2.48, Ge24 2.48, Si159 2.82", "Si159": "H162 1.48, H161 1.48, H163 1.49, Cl160 2.30, Ge12 2.82", "Cl160": "Si159 2.30, Ge11 2.44"}, "loewdin_charges_e": {"Ge11": 0.22, "Ge12": -0.12, "Si159": 0.64, "Cl160": -0.14, "mean of all atoms": 0.03}, "gap_eV": {"r²SCAN+rVV10": 1.73, "HSE06-D3(BJ)": 2.12}, "dipole_e_Å": 0.18}, {"state": "the path's end", "is": "a minimum", "energy_eV": -1.62, "lengths_Å": {"Si159–Ge12": 2.38, "Cl160–Ge11": 2.2, "Si159–Cl160": 4.21}, "stiff_vibrations_per_cm": [2203, 2213, 2233], "bonded_neighbours_Å": {"Ge11": "Cl160 2.20, Ge27 2.45, Ge23 2.45, Ge12 2.51", "Ge12": "Si159 2.38, Ge24 2.45, Ge28 2.45, Ge11 2.51", "Si159": "H163 1.48, H162 1.49, H161 1.49, Ge12 2.38", "Cl160": "Ge11 2.20"}, "loewdin_charges_e": {"Ge11": 0.31, "Ge12": -0.04, "Si159": 0.44, "Cl160": -0.28, "mean of all atoms": 0.03}, "gap_eV": {"r²SCAN+rVV10": 1.77, "HSE06-D3(BJ)": 2.16}, "dipole_e_Å": 0.01}]}, "structures": {"about": "Positions in Å of the reacting groups and the atoms that hold them, with the vacuum along +z. The slab is periodic in its plane, so two bonded atoms may be printed a cell apart. The minima and saddles are r²SCAN+rVV10's.", "the path's start": "Ge11 9.05 8.00 15.03; Ge12 11.48 8.00 15.75; Ge23 8.10 5.96 14.05; Ge24 11.88 6.11 14.13; Ge27 8.10 10.04 14.05; Ge28 11.88 9.89 14.13; Si159 9.22 8.01 18.88; Cl160 7.66 8.00 17.50; H161 10.01 6.78 18.67; H162 10.01 9.23 18.67; H163 8.56 8.01 20.20", "the saddle": "Ge11 8.94 8.00 15.05; Ge12 11.36 8.00 15.56; Ge23 8.09 5.94 14.06; Ge24 11.89 6.06 14.11; Ge27 8.09 10.06 14.06; Ge28 11.90 9.94 14.11; Si159 10.73 8.02 18.31; Cl160 8.60 7.99 17.46; H161 11.52 6.77 18.35; H162 11.48 9.30 18.32; H163 10.02 8.02 19.62", "the path's end": "Ge11 8.79 8.00 15.27; Ge12 11.30 8.00 15.36; Ge23 8.11 5.97 14.06; Ge24 11.88 6.00 14.06; Ge27 8.11 10.03 14.06; Ge28 11.89 10.00 14.06; Si159 12.20 7.99 17.57; Cl160 8.00 8.00 17.32; H161 13.11 6.82 17.71; H162 12.99 9.24 17.77; H163 11.13 7.91 18.59"}, "run_times": ["relaxations with the learned potential PET-MAD and D3(BJ) (158 atoms): 27 s on 8 vCPUs (Intel Xeon).", "search for the step's paths with the learned potential PET-MAD and D3(BJ) (163 atoms): 4,015 s on 16 vCPUs (AMD EPYC).", "r²SCAN+rVV10 relaxation in our DFT code, with the learned potential PET-MAD choosing the steps, 4 runs (158 to 163 atoms): 108 to 1,240 s each on 16 vCPUs (AMD EPYC, Intel Xeon).", "r²SCAN+rVV10 single point in our DFT code, with a search for lower electronic states, 7 runs (158 to 163 atoms): 231 to 932 s each on 16 vCPUs (AMD EPYC, Intel Xeon).", "r²SCAN+rVV10 relaxation of a molecule in our DFT code, with the learned potential PET-MAD choosing the steps (5 atoms): 15 s on 8 vCPUs (AMD EPYC).", "r²SCAN+rVV10 single point of a molecule in our DFT code, with a search for lower electronic states (5 atoms): 17 s on 8 vCPUs (AMD EPYC).", "r²SCAN+rVV10 search for saddles and their ends in our DFT code, with the learned potential PET-MAD choosing the steps (163 atoms): 2,675 s on 16 vCPUs (AMD EPYC).", "rev-vdW-DF2 single point of a molecule in our DFT code, with a search for lower electronic states (5 atoms): 19 s on 8 vCPUs (AMD EPYC).", "RPBE single point of a molecule in our DFT code, with a search for lower electronic states (5 atoms): 10 s on 8 vCPUs (AMD EPYC).", "HSE06-D3(BJ) single point of a molecule in our DFT code, with a search for lower electronic states (5 atoms): 18 s on 8 vCPUs (AMD EPYC).", "rev-vdW-DF2 single point in our DFT code, with a search for lower electronic states (158 atoms): 143 s on 16 vCPUs (AMD EPYC).", "RPBE single point in our DFT code, with a search for lower electronic states (158 atoms): 138 s on 16 vCPUs (AMD EPYC).", "HSE06-D3(BJ) single point in our DFT code, with a search for lower electronic states (158 atoms): 40 s on one H200.", "rev-vdW-DF2 single points on 3 structures in our DFT code, with a search for lower electronic states (163 atoms): 900 s on 16 vCPUs (AMD EPYC).", "RPBE single points on 3 structures in our DFT code, with a search for lower electronic states (163 atoms): 774 s on 16 vCPUs (Intel Xeon).", "HSE06-D3(BJ) single points on 3 structures in our DFT code, with a search for lower electronic states (163 atoms): 172 s on one H100.", "r²SCAN+rVV10 force constants by finite differences in our DFT code, 4 runs (158 to 163 atoms): 803 to 2,603 s each on 16 vCPUs (AMD EPYC).", "r²SCAN+rVV10 force constants by finite differences in our DFT code (5 atoms): 81 s on 8 vCPUs (AMD EPYC).", "single points of a molecule or a capped cluster in HSE06-D3(BJ), ωB97M-V, r²SCAN+rVV10, in a triple-zeta basis, in our DFT code, 2 runs (5 to 21 atoms): 8 to 26 s each on 8 vCPUs (AMD EPYC).", "single points of a molecule or a capped cluster in HSE06-D3(BJ), ωB97M-V, r²SCAN+rVV10, in a triple-zeta basis, in our DFT code, 3 runs (26 atoms): 37 to 81 s each on 16 vCPUs (AMD EPYC, Intel Xeon)."]}